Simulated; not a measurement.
{"formula": "Mn2Pd8In", "space_group": "C2/m", "property": "orbital make-up of the electronic states", "method": {"name": "r²SCAN, with Löwdin's projections of the states", "program": "our DFT code", "known_error": "In our tests on 61 crystals, our DFT code and VASP agreed within 0.05 eV on a centre and 1 point on a share nine times in ten, but another choice of orbitals often changes a share by 10 to 60% of itself, and typically moves a centre by 0.1 eV, or by 0.3 for an early metal's d and 0.7 for a metal's p."}, "notes": ["Our DFT code projects the states on free atoms' orbitals, made orthogonal by Löwdin's method, and our own script averages over energy, so counts and shares are approximate.", "A shell's centre is the mean energy of the middle 80% of its filled states, over all its element's atoms, and its marks are the means around their 10% and 90% points. Its count includes its share of the bonds, so a formally empty shell has one too.", "Energies are from the Fermi level, and states are counted down to −12 eV, or −17 for In 5s and In 5p. A shell may have gaps between its marks, so its centre is a mean and needn't be a level. Weight in a distant band can pull a mark far out, and the centre too.", "Densities of states are of both spins, and are converged to about 5%, except beside narrow peaks and in dips. Those at the Fermi level are averaged over about 0.1 eV, so beside a steep edge they take in its tail.", "The rest of the states lies in shells that aren't named, such as most elements' outer s, or in no orbital, as between the atoms. Most metals' empty p shells aren't projected on, so their neighbours' counts and shares take in part of that weight.", "These states are calculated without spin–orbit coupling, which would split In 5p.", "The remaining notes are on the crystal's structure and ground state.", "r²SCAN can give a metal moments that are too large, or that the real one lacks, and can choose the wrong order."], "structure": {"cell": {"a": 14.06, "b": 4.012, "c": 6.185, "beta": 105.45}, "sites": [["Mn", "4i", 0.2753, 0, 0.3532], ["Pd", "4i", 0.0972, 0, 0.4627], ["Pd", "4i", 0.1818, 0, 0.9156], ["Pd", "4i", 0.356, 0, 0.8031], ["Pd", "4i", 0.4556, 0, 0.2744], ["In", "2a", 0, 0, 0]], "relaxed_in": "r²SCAN", "starting_structure": "a calculated one from the Alexandria database"}, "values": {"filled_shells": {"Mn 3d": {"electrons_per_atom": 5.4, "centre_eV": -3.19, "lower_mark_eV": -4.7, "upper_mark_eV": -1.3}, "Pd 4d": {"electrons_per_atom": 9.4, "centre_eV": -2.68, "lower_mark_eV": -4.6, "upper_mark_eV": -0.8}, "In 5s": {"electrons_per_atom": 1.1, "centre_eV": -6.31, "lower_mark_eV": -7.9, "upper_mark_eV": -1.6}, "In 5p": {"electrons_per_atom": 2.0, "centre_eV": -3.67, "lower_mark_eV": -5.6, "upper_mark_eV": -1.0}}, "states_at_the_fermi_level_per_eV_per_atom": 0.3, "mean_states_per_eV_per_atom_in_ranges_from_the_fermi_level": {"−1.5 to 0 eV": 1.27, "−0.3 to 0 eV": 0.44, "0 to 0.3 eV": 0.32, "0 to 1.5 eV": 0.38}, "shares_at_the_fermi_level_percent": {"Pd 4d": 56, "In 5p": 10, "Mn 3d": 7, "In 5s": 2, "the rest": 25}, "states_at_the_fermi_level_per_eV_per_atom_of_its_element": {"Mn 3d": 0.11, "Pd 4d": 0.23, "In 5s": 0.074, "In 5p": 0.32}}, "ground_state": {"method": "r²SCAN", "program": "our DFT code", "energy_above_hull_meV_per_atom": 16, "magnetic_order": "antiferromagnetic"}, "notes_on_the_results": {"notes": ["Within 1.5 eV of the Fermi level the density of states, per eV and atom and averaged over about 0.1 eV, is highest (1.91) at −1.40 eV. Within 1.5 eV of the Fermi level it is lowest (0.30) at the Fermi level."]}, "run_times": {"this_property": ["Our DFT code, r²SCAN single point with density of states (11 atoms, 486 k-points, 3,179-point k-mesh for the density of states, spin-polarised): 6.8 min on 16 vCPUs (AMD EPYC)."]}}